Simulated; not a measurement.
{"formula": "C6H2Cl3OTl", "space_group": "C2/c", "property": "surface energy and band edges", "of": {"face": "(2 0 -1)", "termination": "Cl, with TlHOCl at 0.79 Å beneath it as cut"}, "method": {"name": "r²SCAN+rVV10 on a slab, with HSE06 for the band edges that are marked so", "program": "dft", "known_error": "In our tests on ten faces, ionisation energies were on average 0.4 eV off in HSE06 and 0.8 in r²SCAN, and up to 1.1 and 1.7 too low (MgO), and seven faces' affinities 0.3 and 0.4 eV off on average, and up to 0.9 and 1.2; the surface energy is untested."}, "notes": ["Layers, chains or molecules can stay where the learned potential left them, with forces under the limit, so the outer atoms' moves are unsure.", "The cut breaks 3.5 Tl–O (2.64 Å) bonds per nm², besides 3.5 Tl–Cl (3.18 Å) contacts, for the two new faces together.", "The slab is bare and stoichiometric. A learned potential (PET-OMat) chose its cut and starting positions, from which r²SCAN+rVV10 relaxed it, with its middle held. A reconstruction may have been missed.", "The remaining notes are on the crystal's structure and ground state.", "The gap in r²SCAN+rVV10 is typically 20 to 30% too narrow, by our tests.", "With spin–orbit coupling a gap in r²SCAN+rVV10 is usually too narrow, so it needn't be nearer the real one than the gap without."], "caution": "The crystal's structure or ground state is in some doubt; see the notes after the results.", "values": {"surface_energy_J_per_m2": 0.19, "ionisation_energy_eV": 5.09, "electron_affinity_eV": 2.35, "ionisation_energy_hse06_eV": 5.41, "electron_affinity_hse06_eV": 2.06, "gap_at_face_eV": 2.74, "tensile_surface_stress_averaged_over_directions_N_per_m": 0.0, "outer_atoms_move_out_from_slab_middle_A": {"Cl": -0.06}}, "structure": {"cell": {"a": 30.305, "b": 3.744, "c": 16.165, "beta": 121.79}, "sites": [["Tl", "8f", 0.0125, 0.2153, 0.1179], ["H", "8f", 0.1813, 0.3547, 0.9444], ["H", "8f", 0.2141, 0.2658, 0.7222], ["C", "8f", 0.0995, 0.3952, 0.0327], ["C", "8f", 0.1188, 0.3385, 0.9706], ["C", "8f", 0.1371, 0.4572, 0.6238], ["C", "8f", 0.1692, 0.409, 0.9952], ["C", "8f", 0.1878, 0.3807, 0.6514], ["C", "8f", 0.2035, 0.4502, 0.5866], ["O", "8f", 0.0516, 0.326, 0.0074], ["Cl", "8f", 0.0756, 0.1749, 0.8539], ["Cl", "8f", 0.1187, 0.3571, 0.7064], ["Cl", "8f", 0.2331, 0.1468, 0.3789]], "relaxed_in": "r²SCAN+rVV10", "starting_structure": "a measured one from the Crystallography Open Database", "slab": {"atoms": 104, "thickness_A": 27.3, "surface_cell": {"a": 3.74, "b": 15.37, "gamma": 83.0}}}, "ground_state": {"method": "r²SCAN+rVV10", "program": "dft", "energy_above_hull_meV_per_atom": 316, "magnetic_order": "none"}, "notes_on_the_results": {"notes": ["The values leave out spin–orbit coupling, which takes the crystal's gap from 2.74 to 2.53 eV, and can move both band edges.", "Another cut of this face gives 0.18 J/m².", "The remaining notes are on the crystal's structure and ground state.", "The ground state's band edges weren't searched for again with spin–orbit coupling, so its gap with that may be too wide."]}, "run_times": {"this_property": ["The learned potential PET-OMat, first guess at the structure, which DFT may not use (52 atoms): 20 s on 4 vCPUs (AMD EPYC).", "The learned potential PET-OMat, screening and relaxations of candidate slabs, 4 runs: from 4.0 min (at most 128 atoms, 1 face) to 15 min (at most 200 atoms, 6 faces) on 16 vCPUs (AMD EPYC), summing to 38 min.", "r²SCAN+rVV10 relaxation in a fixed cell, 8 runs (cell with vacuum): from 27 s (52 atoms, 10 k-points, 11 steps) to 2.9 min (104 atoms, 10 k-points, 10 steps) on 16 vCPUs, summing to 12 min.", "r²SCAN+rVV10 single point, 15 runs: from 8 s (52 atoms, 18 k-points) to 79 s (156 atoms, 6 k-points, cell with vacuum) on 16 vCPUs, summing to 7.7 min.", "r²SCAN+rVV10 single point with band energies, 5 runs: from 21 s (52 atoms, 20 k-points, bands at 1 k-point) to 4.9 min (156 atoms, 6 k-points, bands at 15 k-points, cell with vacuum) on 16 vCPUs (Intel Xeon), summing to 13 min.", "HSE06 single point with band energies (52 atoms, 12 k-points, bands at 3 k-points): 60 s on 32 vCPUs (Intel Xeon).", "HSE06 single point, 4 runs (4 k-points, cell with vacuum): from 28 s (52 atoms) to 2.6 min (104 atoms) on 16 vCPUs, summing to 6.0 min.", "Together these used 21 vCPU-hours.", "These runs were for 4 cuts of its faces together."]}}